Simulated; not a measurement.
{"series": "Ions by the loss of Me from SnMe2Brₙ, in the gas", "what_changes": "the number of Br ligands, n", "about": "These values are gathered from the members' own records, and the series may have further members that aren't given here. A pair of members is compared in the methods that have both. The methods disagree on it if two put it in opposite orders, each by more than any stated margin, and it's otherwise too close to tell if one is within that margin. Signs are counted likewise. A percentage is null where the mean size is within the margin. Agreement between methods doesn't show that they're right.", "quantities": [{"quantity": "the threshold at 0 K of dissociative attachment, with the electron on what is lost, in eV", "methods_and_checks": ["A threshold is the least energy that an electron has to bring for the parts at rest, with no barrier or resonance calculated, and a negative one means that the step gives out energy. Single points in PySCF, in a triple-zeta basis with diffuse functions (quadruple zeta for CCSD(T)), on ωB97X-D3(BJ) structures, with a shared spin–orbit shift and, unless the value is vertical, zero-point energy. A member may never have been made. Each ion has the lowest form that any start reached. Other isomers weren't searched for, and may lie lower. Thresholds of attachment aren't checked against measurements."], "members": [{"member": "e⁻ + SnMe2 → SnMe + CH3⁻", "ωB97M-V": 2.31, "PBE0-D3(BJ)": 2.37, "r²SCAN-D4": 2.29, "B2GP-PLYP-D3(BJ)": 2.36, "CCSD(T)": 2.31}, {"member": "e⁻ + SnMe2Br → SnMeBr + CH3⁻", "ωB97M-V": 1.33, "PBE0-D3(BJ)": 1.47, "r²SCAN-D4": 1.45, "B2GP-PLYP-D3(BJ)": 1.33, "CCSD(T)": 1.28}, {"member": "e⁻ + SnMe2Br2 → SnMeBr2 + CH3⁻", "ωB97M-V": 2.81, "PBE0-D3(BJ)": 2.82, "r²SCAN-D4": 2.67, "B2GP-PLYP-D3(BJ)": 2.84, "CCSD(T)": 2.84}], "agreement": {"margin": 0.05, "all methods": {"on_each_member's_sign": {"agree": 3, "disagree": 0}, "on_each_pair's_order": {"agree": 3, "disagree": 0}}, "PBE0-D3(BJ) against ωB97M-V": {"on_each_member's_sign": {"agree": 3, "disagree": 0}, "on_each_pair's_order": {"agree": 3, "disagree": 0}, "mean_difference": 0.07, "mean_absolute_difference_as_percent_of_the_mean_size": 3.3, "mean_absolute_difference_in_changes_between_members_as_percent_of_their_mean_size": 8.8}, "r²SCAN-D4 against ωB97M-V": {"on_each_member's_sign": {"agree": 3, "disagree": 0}, "on_each_pair's_order": {"agree": 3, "disagree": 0}, "mean_difference": -0.0133, "mean_absolute_difference_as_percent_of_the_mean_size": 4.3, "mean_absolute_difference_in_changes_between_members_as_percent_of_their_mean_size": 17.6}, "B2GP-PLYP-D3(BJ) against ωB97M-V": {"on_each_member's_sign": {"agree": 3, "disagree": 0}, "on_each_pair's_order": {"agree": 3, "disagree": 0}, "mean_difference": 0.0267, "mean_absolute_difference_as_percent_of_the_mean_size": 1.2, "mean_absolute_difference_in_changes_between_members_as_percent_of_their_mean_size": 3.4}, "CCSD(T) against ωB97M-V": {"on_each_member's_sign": {"agree": 3, "disagree": 0}, "on_each_pair's_order": {"agree": 3, "disagree": 0}, "mean_difference": -0.00667, "mean_absolute_difference_as_percent_of_the_mean_size": 1.2, "mean_absolute_difference_in_changes_between_members_as_percent_of_their_mean_size": 5.4}}}, {"quantity": "the threshold at 0 K of dissociative ionisation, in eV", "methods_and_checks": ["A threshold is the least energy that an electron has to bring for the parts at rest, with no barrier or resonance calculated, and a negative one means that the step gives out energy. Single points in PySCF, in a triple-zeta basis with diffuse functions (quadruple zeta for CCSD(T)), on ωB97X-D3(BJ) structures, with a shared spin–orbit shift and, unless the value is vertical, zero-point energy. A member may never have been made. Each ion has the lowest form that any start reached. Other isomers weren't searched for, and may lie lower. The check that follows covers only the members that are marked as within it. On 16 measured thresholds of dissociative ionisation (of halomethanes, three hydrides and three carbonyls), ωB97M-V is off by a mean of 0.25 eV (2.1%), which passes the limit of 3% that was set beforehand, as do its trends."], "members": [{"member": "e⁻ + SnMe2 → SnMe⁺ + CH3 + 2 e⁻", "ωB97M-V": 9.09, "PBE0-D3(BJ)": 9.08, "r²SCAN-D4": 9.03, "B2GP-PLYP-D3(BJ)": 9.04, "CCSD(T)": 9.14}, {"member": "e⁻ + SnMe2Br → SnMeBr⁺ + CH3 + 2 e⁻", "ωB97M-V": 9.83, "PBE0-D3(BJ)": 9.72, "r²SCAN-D4": 9.59, "B2GP-PLYP-D3(BJ)": 9.69, "CCSD(T)": 9.83}, {"member": "e⁻ + SnMe2Br2 → SnMeBr2⁺ + CH3 + 2 e⁻", "ωB97M-V": 10.44, "PBE0-D3(BJ)": 10.31, "r²SCAN-D4": 10.19, "B2GP-PLYP-D3(BJ)": 10.33, "CCSD(T)": 10.46}], "agreement": {"margin": 0.05, "all methods": {"on_each_member's_sign": {"agree": 3, "disagree": 0}, "on_each_pair's_order": {"agree": 3, "disagree": 0}}, "PBE0-D3(BJ) against ωB97M-V": {"on_each_member's_sign": {"agree": 3, "disagree": 0}, "on_each_pair's_order": {"agree": 3, "disagree": 0}, "mean_difference": -0.0833, "mean_absolute_difference_as_percent_of_the_mean_size": 0.9, "mean_absolute_difference_in_changes_between_members_as_percent_of_their_mean_size": 8.9}, "r²SCAN-D4 against ωB97M-V": {"on_each_member's_sign": {"agree": 3, "disagree": 0}, "on_each_pair's_order": {"agree": 3, "disagree": 0}, "mean_difference": -0.183, "mean_absolute_difference_as_percent_of_the_mean_size": 1.9, "mean_absolute_difference_in_changes_between_members_as_percent_of_their_mean_size": 14.1}, "B2GP-PLYP-D3(BJ) against ωB97M-V": {"on_each_member's_sign": {"agree": 3, "disagree": 0}, "on_each_pair's_order": {"agree": 3, "disagree": 0}, "mean_difference": -0.1, "mean_absolute_difference_as_percent_of_the_mean_size": 1.0, "mean_absolute_difference_in_changes_between_members_as_percent_of_their_mean_size": 6.7}, "CCSD(T) against ωB97M-V": {"on_each_member's_sign": {"agree": 3, "disagree": 0}, "on_each_pair's_order": {"agree": 3, "disagree": 0}, "mean_difference": 0.0233, "mean_absolute_difference_as_percent_of_the_mean_size": 0.2, "mean_absolute_difference_in_changes_between_members_as_percent_of_their_mean_size": 3.7}}}, {"quantity": "the threshold at 0 K of dissociative attachment, with the electron on what remains, in eV", "methods_and_checks": ["A threshold is the least energy that an electron has to bring for the parts at rest, with no barrier or resonance calculated, and a negative one means that the step gives out energy. Single points in PySCF, in a triple-zeta basis with diffuse functions (quadruple zeta for CCSD(T)), on ωB97X-D3(BJ) structures, with a shared spin–orbit shift and, unless the value is vertical, zero-point energy. A member may never have been made. Each ion has the lowest form that any start reached. Other isomers weren't searched for, and may lie lower. Thresholds of attachment aren't checked against measurements."], "members": [{"member": "e⁻ + SnMe2 → SnMe⁻ + CH3", "ωB97M-V": 1.54, "PBE0-D3(BJ)": 1.36, "r²SCAN-D4": 1.12, "B2GP-PLYP-D3(BJ)": 1.47, "CCSD(T)": 1.44}, {"member": "e⁻ + SnMe2Br → SnMeBr⁻ + CH3", "ωB97M-V": 0.13, "PBE0-D3(BJ)": 0.11, "r²SCAN-D4": -0.03, "B2GP-PLYP-D3(BJ)": 0.06, "CCSD(T)": 0.06}, {"member": "e⁻ + SnMe2Br2 → SnMeBr2⁻ + CH3", "ωB97M-V": -0.31, "PBE0-D3(BJ)": -0.32, "r²SCAN-D4": -0.51, "B2GP-PLYP-D3(BJ)": -0.39, "CCSD(T)": -0.34}], "agreement": {"margin": 0.05, "all methods": {"on_each_member's_sign": {"agree": 2, "disagree": 0, "too_close_to_tell": 1}, "on_each_pair's_order": {"agree": 3, "disagree": 0}}, "PBE0-D3(BJ) against ωB97M-V": {"on_each_member's_sign": {"agree": 3, "disagree": 0}, "on_each_pair's_order": {"agree": 3, "disagree": 0}, "mean_difference": -0.07, "mean_absolute_difference_as_percent_of_the_mean_size": 10.6, "mean_absolute_difference_in_changes_between_members_as_percent_of_their_mean_size": 9.2}, "r²SCAN-D4 against ωB97M-V": {"on_each_member's_sign": {"agree": 2, "disagree": 0, "too_close_to_tell": 1}, "on_each_pair's_order": {"agree": 3, "disagree": 0}, "mean_difference": -0.26, "mean_absolute_difference_as_percent_of_the_mean_size": 39.4, "mean_absolute_difference_in_changes_between_members_as_percent_of_their_mean_size": 14.1}, "B2GP-PLYP-D3(BJ) against ωB97M-V": {"on_each_member's_sign": {"agree": 3, "disagree": 0}, "on_each_pair's_order": {"agree": 3, "disagree": 0}, "mean_difference": -0.0733, "mean_absolute_difference_as_percent_of_the_mean_size": 11.1, "mean_absolute_difference_in_changes_between_members_as_percent_of_their_mean_size": 0.5}, "CCSD(T) against ωB97M-V": {"on_each_member's_sign": {"agree": 3, "disagree": 0}, "on_each_pair's_order": {"agree": 3, "disagree": 0}, "mean_difference": -0.0667, "mean_absolute_difference_as_percent_of_the_mean_size": 10.1, "mean_absolute_difference_in_changes_between_members_as_percent_of_their_mean_size": 3.8}}}]}